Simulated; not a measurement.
{"material": "amorphous SiO₂/largely crystalline HfO₂ with an oxide layer of 50% B and 50% Dy", "family": "dipole layers between amorphous silica and largely crystalline hafnia", "design": {"dopant": "B", "codopant": "Dy", "share": 50}, "added_cations_1e14_per_cm2": {"B": 3.63, "Dy": 3.63}, "method": "Learned potentials made this structure. NEP89 quenched the two films, and PET-MAD relaxed them, and then, with every mass set to 25 u, melted the middle of the stack at 5000 K, held it at 3200 K for 4.5 ps, cooled it to 1400 K in 9 ps and then to 100 K, and relaxed it. r²SCAN in our DFT code at 500 eV (PAW, Γ point, dipole correction) then relaxed it for up to 12 steps, towards 0.12 eV/Å. Atoms tagged 0 stayed where the potentials put them, and those tagged 2 moved as one body. The undoped stacks' and crystalline oxides' values were calculated beforehand in our DFT code, with the same PAW files. A threshold shift is the vacuum step of a blank, which is the same stack with a layer of HfO₂, less this stack's. The learned potential is poor for open 4f shells, so it melted Y in place of Dy, and only the DFT relaxation tells the two apart. There Dy is trivalent, with its 4f electrons held in the core, so their levels are left out of the gap.", "check_against_measurements": "This method missed its check: for six elements, differences between mean shifts were 0.32 V off, where 0.25 was allowed and predicting no change gives 0.44. That supports a large change's direction, and not its size. The other quantities are unchecked. No measured shift was compared for B. Measured with Dy alone, in other stacks: about −0.25 V from a 1 nm cap, of which an unknown share reached the interface (Van Elshocht et al., Journal of Vacuum Science and Technology B 27, 209, 2009).", "limits": "There is no silicon channel, gate metal or fixed charge, and the layer was put at the interface by hand. The potentials have no explicit long-range electrostatics. PET-MAD's energies favour large dipoles more than r²SCAN's do, so it probably exaggerates differences between layers. The slab's free faces can set its gap. The melt's height is fixed by an assumed volume for each oxide, which the added thickness mostly repeats.", "note": "This is one small glass. Its step scatters from glass to glass by 0.6 to 1.2 V, depending on the layer, so only the mean of many is a prediction. A state's shares are as our DFT code divides it among the atoms, and another division would give other shares.", "caution": "Some of these results are doubtful; see the notes after them.", "zero_of_the_shifts": "The blank only adds HfO₂ to HfO₂, which should shift nothing, yet its vacuum step lies 0.26 ± 0.05 V from that of the stack with no layer, for an unknown cause. So the zero of these shifts is unsure by about that much, and those from the blank were mostly more negative than the measured ones.", "threshold_shift_of_all_cells_V": {"mean": -0.361, "standard_error": 0.077, "cells": 128, "mean_from_the_stack_with_no_layer": -0.097}, "r2SCAN": {"vacuum_step_hafnia_less_silica_eV": -2.322, "slab_gap_eV": 3.689, "highest_filled_state_shares": {"O": 0.96, "Si": 0.03, "Hf": 0.0, "Dy": 0.01, "B": 0.0}, "lowest_empty_state_shares": {"O": 0.5, "Si": 0.0, "Hf": 0.5, "Dy": 0.0, "B": 0.0}, "threshold_shift_V": 0.545, "largest_force_left_eV_per_angstrom": 1.189, "dopants": {"B": {"effective_coordination_number": 2.96, "oxygen_bond_angstrom": 1.379, "share_of_its_oxygens_on_Si": 0.18, "share_of_its_oxygens_on_Hf": 0.73}, "Dy": {"effective_coordination_number": 5.25, "oxygen_bond_angstrom": 2.271, "share_of_its_oxygens_on_Si": 0.35, "share_of_its_oxygens_on_Hf": 0.6}}, "Si_O_Si_bridges": 39, "oxygens_on_one_Si": 18, "O_O_bonds": 0}, "structure_from_the_learned_potentials": {"cell_angstrom": [10.5, 10.5, 29.0], "elements": "O O Si O Si Si Si O O O O Si O O O O O O O Si O Si O Si O Si Si O O Si O Si O O O O O Si O O Si O Si Si O O Si O O O O Si Si O O O Si O Si O O O O O O O O Si O Si Si O O O O O Hf O O Hf Hf Hf O O Hf O O O O O Hf O O Hf Hf Hf Hf O O O O O Hf O Hf O O O Hf O O O O O O O Hf Hf Hf Hf Hf O Hf Hf O O O O O O Hf O O Hf O O O Hf O O Hf O O O O O Dy B Dy B O O Dy O Dy O B O O O O B O O", "tags": "10101110010010010110101010010010010000111011101000000100111001110110001011212111111121122221121212111121122121122222111111212111111121111221111111111111111111111111", "positions_angstrom": [[3.874, 1.642, 9.93], [4.858, 1.587, 7.47], [5.11, 7.006, 9.332], [4.294, 5.002, 6.548], [8.918, 9.917, 12.729], [5.395, 1.899, 10.618], [3.831, 4.163, 16.938], [9.667, 4.363, 5.953], [8.791, 8.791, 8.096], [1.865, 5.193, 11.092], [9.619, 6.216, 7.616], [8.195, 3.984, 6.574], [4.465, 6.056, 10.464], [8.882, 0.385, 5.002], [7.023, 5.058, 6.218], [7.64, 4.822, 10.808], [2.601, 3.229, 5.737], [4.64, 9.61, 11.703], [8.878, 2.692, 10.478], [2.325, 1.642, 5.838], [2.683, 3.02, 17.409], [7.65, 1.052, 5.847], [10.331, 7.994, 16.204], [9.894, 7.629, 8.353], [5.076, 7.632, 13.184], [5.708, 5.776, 6.805], [1.197, 8.036, 6.077], [8.274, 8.236, 17.329], [0.794, 8.129, 7.674], [0.125, 5.529, 6.522], [2.839, 7.451, 11.862], [8.999, 10.402, 8.102], [2.305, 1.253, 7.441], [2.884, 9.317, 13.567], [0.942, 1.291, 5.095], [7.701, 0.554, 7.399], [5.988, 5.991, 8.393], [3.509, 1.893, 8.348], [5.996, 8.241, 10.0], [7.461, 9.413, 12.06], [3.252, 5.878, 11.523], [0.524, 9.231, 5.224], [6.141, 9.509, 11.056], [3.891, 8.49, 12.593], [10.07, 7.394, 9.919], [8.339, 3.732, 8.17], [7.892, 4.756, 12.424], [3.242, 3.494, 8.357], [4.696, 9.592, 6.914], [5.389, 7.23, 6.144], [7.774, 2.646, 5.795], [4.857, 0.524, 6.212], [4.173, 8.086, 6.821], [6.276, 2.936, 9.733], [3.883, 7.493, 8.315], [3.593, 0.827, 5.229], [7.776, 3.582, 9.715], [5.075, 8.107, 17.697], [4.198, 7.146, 16.747], [1.544, 5.079, 7.182], [6.196, 0.616, 5.314], [0.89, 1.915, 10.168], [4.959, 2.52, 12.082], [6.611, 5.368, 13.319], [0.556, 6.672, 5.456], [9.229, 0.329, 9.589], [9.313, 5.394, 12.807], [10.387, 0.167, 5.582], [2.803, 8.039, 5.961], [2.924, 4.26, 6.952], [9.912, 1.46, 10.492], [10.269, 0.291, 7.192], [5.004, 2.732, 20.76], [8.49, 0.991, 21.171], [6.098, 4.515, 22.175], [2.626, 1.028, 19.602], [1.824, 6.261, 23.151], [7.468, 9.652, 19.439], [8.067, 3.737, 17.172], [2.083, 6.212, 19.273], [6.471, 7.369, 14.59], [2.351, 1.227, 16.215], [0.958, 2.409, 15.398], [2.097, 0.99, 12.816], [9.509, 1.012, 22.929], [10.351, 2.306, 18.979], [3.035, 8.041, 19.391], [6.097, 1.014, 22.182], [8.295, 2.762, 23.276], [3.153, 8.013, 23.113], [6.986, 6.267, 21.556], [8.913, 0.32, 14.081], [0.48, 7.505, 19.146], [1.824, 9.758, 23.155], [4.089, 8.039, 21.268], [6.987, 2.764, 21.557], [1.793, 2.939, 19.356], [8.293, 6.257, 23.272], [7.979, 6.338, 19.601], [10.064, 4.756, 16.498], [10.199, 9.918, 19.315], [5.307, 0.755, 17.408], [9.51, 4.513, 22.916], [0.564, 3.113, 12.883], [6.514, 2.34, 17.444], [3.149, 1.011, 23.102], [0.072, 2.755, 22.213], [1.94, 10.254, 17.426], [6.987, 9.765, 21.56], [8.475, 4.361, 21.195], [2.566, 6.288, 21.26], [8.292, 9.759, 23.282], [0.071, 6.26, 22.216], [0.071, 9.758, 22.225], [6.096, 8.014, 22.183], [0.784, 4.508, 23.989], [4.138, 4.506, 21.311], [4.014, 1.003, 21.246], [6.433, 9.591, 17.373], [8.878, 0.934, 19.131], [5.174, 3.847, 13.688], [8.364, 7.08, 15.218], [9.509, 8.013, 22.925], [9.033, 8.075, 19.236], [3.151, 4.514, 23.101], [1.165, 10.395, 14.935], [8.916, 3.344, 14.974], [2.529, 9.682, 21.29], [3.352, 5.765, 17.357], [7.401, 2.553, 19.395], [1.341, 8.318, 15.019], [5.006, 9.79, 20.722], [0.783, 1.013, 23.998], [0.217, 1.339, 13.843], [7.925, 0.776, 17.379], [5.218, 3.827, 17.63], [0.691, 4.74, 19.369], [1.823, 2.76, 23.15], [0.782, 8.007, 23.997], [8.515, 8.148, 21.222], [1.725, 9.63, 19.259], [5.062, 6.281, 20.717], [1.156, 6.638, 13.96], [2.521, 2.847, 21.302], [9.799, 0.638, 11.913], [3.579, 0.845, 14.703], [9.062, 4.419, 19.063], [9.022, 3.964, 16.267], [0.234, 6.9, 11.827], [7.695, 3.014, 14.396], [7.624, 3.189, 13.016], [9.928, 8.673, 12.853], [0.396, 4.64, 14.435], [3.78, 4.887, 12.706], [2.2, 2.888, 11.485], [3.201, 4.472, 19.505], [2.806, 0.254, 13.738], [6.396, 9.096, 15.461], [6.242, 0.52, 10.465], [2.957, 7.898, 16.041], [6.552, 2.795, 15.091], [8.989, 7.763, 16.208], [3.947, 3.928, 15.309], [5.251, 6.4, 15.754]]}, "structure_after_r2SCAN": {"cell_angstrom": [10.5, 10.5, 29.0], "elements": "O O Si O Si Si Si O O O O Si O O O O O O O Si O Si O Si O Si Si O O Si O Si O O O O O Si O O Si O Si Si O O Si O O O O Si Si O O O Si O Si O O O O O O O O Si O Si Si O O O O O Hf O O Hf Hf Hf O O Hf O O O O O Hf O O Hf Hf Hf Hf O O O O O Hf O Hf O O O Hf O O O O O O O Hf Hf Hf Hf Hf O Hf Hf O O O O O O Hf O O Hf O O O Hf O O Hf O O O O O Dy B Dy B O O Dy O Dy O B O O O O B O O", "tags": "10101110010010010110101010010010010000111011101000000100111001110110001011212111111121122221121212111121122121122222111111212111111121111221111111111111111111111111", "positions_angstrom": [[3.811, 1.598, 9.927], [4.858, 1.587, 7.47], [5.037, 6.911, 9.346], [4.294, 5.002, 6.548], [8.768, 9.738, 12.752], [5.312, 1.792, 10.633], [3.857, 3.093, 16.845], [9.667, 4.363, 5.953], [8.791, 8.791, 8.096], [1.808, 4.961, 11.19], [9.619, 6.216, 7.616], [8.195, 3.984, 6.574], [4.348, 5.891, 10.395], [8.882, 0.385, 5.002], [7.023, 5.058, 6.218], [7.653, 4.717, 10.687], [2.601, 3.229, 5.737], [4.555, 9.406, 11.902], [8.862, 2.562, 10.398], [2.325, 1.642, 5.838], [2.686, 2.072, 17.442], [7.65, 1.052, 5.847], [10.442, 6.853, 16.279], [9.894, 7.629, 8.353], [5.074, 7.335, 13.321], [5.708, 5.776, 6.805], [1.197, 8.036, 6.077], [8.38, 7.117, 17.392], [0.794, 8.129, 7.674], [0.125, 5.529, 6.522], [2.84, 7.244, 11.931], [8.999, 10.402, 8.102], [2.305, 1.253, 7.441], [2.905, 8.947, 13.834], [0.942, 1.291, 5.095], [7.701, 0.554, 7.399], [5.988, 5.991, 8.393], [3.509, 1.893, 8.348], [5.878, 8.11, 10.103], [7.287, 9.342, 12.122], [3.207, 5.67, 11.527], [0.524, 9.231, 5.224], [5.996, 9.387, 11.129], [3.879, 8.22, 12.752], [10.115, 7.372, 9.901], [8.339, 3.732, 8.17], [7.947, 4.486, 12.262], [3.242, 3.494, 8.357], [4.696, 9.592, 6.914], [5.389, 7.23, 6.144], [7.774, 2.646, 5.795], [4.857, 0.524, 6.212], [4.173, 8.086, 6.821], [6.251, 2.796, 9.758], [3.883, 7.493, 8.315], [3.593, 0.827, 5.229], [7.746, 3.446, 9.657], [5.266, 6.897, 17.624], [4.333, 6.04, 16.633], [1.544, 5.079, 7.182], [6.196, 0.616, 5.314], [0.884, 1.843, 10.56], [4.908, 2.342, 12.13], [6.67, 5.038, 13.161], [0.556, 6.672, 5.456], [9.348, 0.228, 9.601], [9.329, 5.21, 12.653], [10.387, 0.167, 5.582], [2.803, 8.039, 5.961], [2.924, 4.26, 6.952], [9.883, 1.334, 10.624], [10.269, 0.291, 7.192], [5.217, 1.563, 20.748], [8.694, -0.166, 21.187], [6.308, 3.347, 22.182], [2.678, -0.13, 19.382], [2.033, 5.093, 23.159], [7.67, 8.483, 19.504], [8.219, 2.37, 17.156], [2.297, 5.072, 19.287], [6.528, 6.742, 14.494], [1.827, 0.253, 16.623], [0.438, 1.486, 16.03], [2.038, 0.664, 13.206], [9.718, -0.155, 22.937], [10.563, 1.135, 18.953], [3.256, 6.895, 19.412], [6.306, -0.154, 22.189], [8.504, 1.594, 23.284], [3.362, 6.845, 23.12], [7.196, 5.099, 21.564], [8.761, 0.018, 14.18], [0.7, 6.39, 19.247], [2.033, 8.59, 23.162], [4.299, 6.87, 21.281], [7.196, 1.596, 21.564], [1.963, 1.858, 19.439], [8.502, 5.089, 23.279], [8.159, 5.168, 19.622], [9.806, 4.067, 16.701], [10.349, 8.756, 19.344], [5.469, -0.411, 17.852], [9.72, 3.345, 22.924], [0.671, 2.933, 13.491], [6.609, 1.179, 17.682], [3.358, -0.157, 23.11], [0.281, 1.587, 22.221], [1.809, 8.821, 17.331], [7.196, 8.597, 21.567], [8.694, 3.194, 21.196], [2.785, 5.141, 21.283], [8.502, 8.591, 23.29], [0.28, 5.092, 22.223], [0.28, 8.591, 22.232], [6.306, 6.847, 22.191], [0.993, 3.34, 23.997], [4.358, 3.349, 21.332], [4.226, -0.166, 21.248], [6.563, 8.469, 17.555], [9.079, -0.215, 19.15], [5.104, 3.64, 13.787], [8.45, 6.187, 15.171], [9.718, 6.845, 22.933], [9.226, 6.902, 19.25], [3.36, 3.347, 23.109], [0.845, 9.709, 15.089], [8.905, 2.831, 14.877], [2.742, 8.592, 21.286], [3.543, 4.708, 17.378], [7.584, 1.431, 19.472], [1.484, 7.77, 15.323], [5.218, 8.622, 20.727], [0.993, -0.155, 24.006], [0.059, 1.024, 14.152], [8.047, -0.365, 17.468], [5.266, 2.621, 17.435], [0.868, 3.616, 19.429], [2.032, 1.592, 23.157], [0.992, 6.839, 24.004], [8.726, 6.972, 21.233], [1.865, 8.413, 19.262], [5.276, 5.116, 20.731], [1.072, 6.453, 13.923], [2.768, 1.603, 21.317], [9.63, 0.534, 12.041], [3.24, 0.284, 15.278], [9.251, 3.273, 18.993], [9.003, 3.062, 16.271], [0.235, 6.777, 11.787], [7.724, 2.631, 14.132], [7.886, 2.912, 12.784], [9.665, 8.426, 12.716], [-0.077, 4.751, 14.564], [3.789, 4.706, 12.702], [2.168, 2.724, 11.948], [3.405, 3.34, 19.55], [2.708, -0.146, 14.075], [6.586, 8.31, 15.608], [6.056, 0.361, 10.476], [3.124, 6.81, 15.943], [6.534, 2.441, 14.704], [9.085, 6.742, 16.254], [3.835, 3.214, 15.223], [5.348, 5.426, 15.462]]}, "notes_on_the_results": {"known_limit": "Where our DFT code holds a lanthanide's 4f shell in the core, it uses pslibrary's PAW files with an added f projector. That projector was set by agreement with VASP, so a repeat in VASP isn't wholly independent. "}, "run_times": ["melt and quench of 2 cells with the learned potential PET-MAD, 64 runs (164 atoms): 2,063 to 5,415 s each on 4 vCPUs (AMD EPYC, Intel Xeon).", "r²SCAN relaxation in our DFT code, 128 runs (164 atoms): 121 to 945 s each on 16 vCPUs (AMD EPYC, Intel Xeon).", "HSE06 single point in our DFT code, 4 runs (164 atoms): 488 to 1,310 s each on 16 vCPUs (AMD EPYC, Intel Xeon)."]}